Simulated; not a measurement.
{"formula": "TiSn9O20", "space_group": "C2/m", "property": "Seebeck coefficient against doping and temperature", "of": {"carriers": "electrons"}, "method": {"name": "Boltzmann equation at a constant relaxation time, on HSE06's bands with spin–orbit coupling, as our own script fitted them to its levels and r²SCAN's", "program": "The DFT code and BoltzTraP2 26.3.1", "known_error": "In our only tests with gaps over 1 eV in r²SCAN, on three oxides and TiCoSb, whose gaps reach 2.2 eV, it fell short of all 14 measured coefficients, typically by a third."}, "notes": ["But for a few atoms, the crystal's cell is nearly 5 copies of a smaller one. The smaller cell's bands and phonon branches are folded into this one's zone, so a gap may be direct, or a state or mode lie at Γ, only by that folding.", "BoltzTraP2 interpolated the bands from 128 k-points that symmetry leaves distinct, and misses further points near the edges by about 2 meV.", "Each mass is that of one parabolic band with as many electrons and the same conductivity or Seebeck coefficient.", "The values without an axis are for grains of all orientations side by side. In so low a symmetry the axes are the conductivity's principal ones, which are found anew at each doping and temperature.", "While one sign of carrier conducts, the coefficient depends on how the relaxation time changes with energy, and not on its length. The second set of values has scattering in proportion to the density of states, which in doped crystals missed measurements by more, nearly always falling short, and sometimes had the wrong sign.", "Doping only moves the Fermi level in the static crystal's bands, which is crude at 10²¹ per cm³. Phonon drag and polarons are left out, and whether the crystal can be so doped or so heated isn't calculated.", "The remaining notes are on the crystal's structure and ground state.", "The gap in r²SCAN is typically 20 to 30% too narrow, by our tests."], "caution": "Some of these results are doubtful; see the notes after them.", "values": {"net_doping_per_cm3": [1e+18, 1e+19, 1e+20, 1e+21], "seebeck_coefficient_microvolt_per_K": {"300 K": [-330, -147, -43, null], "600 K": [-416, -224, -83, null], "900 K": [-471, -277, -114, null]}, "seebeck_coefficient_with_scattering_by_density_of_states_microvolt_per_K": {"300 K": [-284, -114, -26, null], "600 K": [-369, -180, -58, null], "900 K": [-422, -229, -84, null]}, "seebeck_coefficient_by_axis_microvolt_per_K": {"best conducting": {"300 K": [-330, -148, -43, null], "600 K": [-416, -224, -84, null], "900 K": [-472, -277, -116, null]}, "second": {"300 K": [-329, -147, -42, null], "600 K": [-416, -224, -83, null], "900 K": [-471, -277, -115, null]}, "third": {"300 K": [-330, -147, -43, null], "600 K": [-416, -224, -82, null], "900 K": [-470, -276, -112, null]}}, "conductivity_over_relaxation_time_1e18_per_ohm_m_s": {"300 K": [0.1, 1.0, 9.0, null], "600 K": [0.1, 1.0, 9.3, null], "900 K": [0.098, 0.97, 9.4, null]}, "conductivity_over_relaxation_time_by_axis_1e18_per_ohm_m_s": {"best conducting": {"300 K": [0.11, 1.2, 10, null], "600 K": [0.11, 1.1, 11, null], "900 K": [0.11, 1.1, 11, null]}, "second": {"300 K": [0.1, 1.0, 8.8, null], "600 K": [0.098, 0.97, 9.1, null], "900 K": [0.096, 0.95, 9.2, null]}, "third": {"300 K": [0.092, 0.92, 8.1, null], "600 K": [0.09, 0.89, 8.3, null], "900 K": [0.088, 0.87, 8.4, null]}}, "fermi_level_above_the_conduction_band_bottom_eV": {"300 K": [-0.03, 0.05, 0.27, null], "600 K": [-0.12, 0.02, 0.26, null], "900 K": [-0.23, -0.04, 0.25, null]}, "conductivity_mass_in_electron_masses": {"300 K": [0.28, 0.28, 0.31, null], "600 K": [0.28, 0.28, 0.3, null], "900 K": [0.29, 0.29, 0.3, null]}, "seebeck_mass_in_electron_masses": {"300 K": [0.28, 0.28, 0.31, null], "600 K": [0.27, 0.27, 0.31, null], "900 K": [0.28, 0.28, 0.3, null]}, "highest_power_factor_over_relaxation_time_1e10_W_per_m_K2_s": {"300 K": 2.2, "600 K": 6.7, "900 K": 12}, "doping_at_that_power_factor_per_cm3": {"300 K": 1e+19, "600 K": 1e+20, "900 K": 1e+20}, "seebeck_coefficient_at_that_power_factor_microvolt_per_K": {"300 K": -139, "600 K": -71, "900 K": -110}, "with_a_coefficient_of_at_least_100_microvolt_per_K": {"highest_power_factor_over_relaxation_time_1e10_W_per_m_K2_s": {"600 K": 6.0}, "doping_at_that_power_factor_per_cm3": {"600 K": 6e+19}, "seebeck_coefficient_at_that_power_factor_microvolt_per_K": {"600 K": -101}}, "gap_of_these_bands_eV": 3.27}, "structure": {"cell": {"a": 14.379, "b": 6.705, "c": 7.425, "beta": 92.48}, "sites": [["Ti", "2a", 0, 0, 0], ["Sn", "2c", 0, 0, 0.5], ["Sn", "4i", 0.1976, 0, 0.1988], ["Sn", "4i", 0.1994, 0, 0.7015], ["Sn", "4i", 0.3992, 0, 0.4013], ["Sn", "4i", 0.4012, 0, 0.9022], ["O", "4g", 0, 0.2987, 0], ["O", "4i", 0.0565, 0, 0.2469], ["O", "4i", 0.1329, 0, 0.9428], ["O", "4i", 0.2599, 0, 0.4554], ["O", "4i", 0.338, 0, 0.1451], ["O", "4i", 0.4618, 0, 0.6567], ["O", "8j", 0.1009, 0.1946, 0.5952], ["O", "8j", 0.1999, 0.3056, 0.1976]], "relaxed_in": "r²SCAN", "starting_structure": "a calculated one from the Materials Project"}, "ground_state": {"method": "r²SCAN", "program": "dft", "energy_above_hull_meV_per_atom": 11, "magnetic_order": "none"}, "notes_on_the_results": {"notes": ["The bands are r²SCAN's, corrected by a fit to HSE06's own levels at 36 k-points. Near the edges the fit misses a point that is left out of it by about 6 meV, on average.", "The bands have a gap of 3.27 eV, against a gap of 2.21 eV in r²SCAN with spin–orbit coupling.", "Within 0.3 eV of their bottom, the conduction bands have minima at Γ (one valley).", "A null Seebeck coefficient at one doping is where the Fermi level would lie over 0.5 eV beyond the gap, which wasn't calculated.", "The highest power factor is sought among the dopings of 10¹⁷ to 10²¹ per cm³ that give the coefficient the carriers' own sign, and leave the Fermi level within 0.5 eV of the gap. At 600 K its coefficient is under 100 μV/K in size, so the carriers' own conduction of heat would leave a poor thermoelectric."]}, "run_times": {"this_property": ["r²SCAN+SOC single point with band energies, 7 runs (30 atoms, 36 k-points): from 21 s (bands at 4 k-points) to 63 s (bands at 37 k-points) on 16 vCPUs (AMD EPYC), summing to 5.0 min.", "Gaussian-process model of a hybrid's correction to the bands, 3 runs: 1 to 2 s each on 4 vCPUs (Intel Xeon), summing to 4 s.", "HSE06+SOC single point with band energies, 5 runs (30 atoms, 15 k-points, bands at 6 k-points, light settings): 1.8 to 1.9 min each on 32 vCPUs (AMD EPYC), summing to 9.4 min.", "BoltzTraP2, band interpolation and Boltzmann transport (30 atoms, 19 bands, 128 irreducible k-points): 5 s on 4 vCPUs (Intel Xeon).", "BoltzTraP2, band interpolation and search for valleys (30 atoms, 19 bands, 128 irreducible k-points): 2 s on 4 vCPUs (Intel Xeon).", "Together these used 6.3 vCPU-hours."]}}